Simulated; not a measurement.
{"formula": "Ca2ZrSnO6", "space_group": "R3", "property": "effective masses", "method": {"name": "r²SCAN without spin–orbit coupling or phonons, as the bare bands' conductivity masses, averaged over each edge's carriers at 300 K", "program": "The DFT code and BoltzTraP2 26.3.1", "known_error": "We have no test on bands as narrow as its holes', whose masses depend strongly on the functional, and whose real carriers often hop as small polarons, while in our tests the electrons' masses of 12 semiconductors were 8% off HSE06's."}, "notes": ["A carrier's mass is the harmonic mean over directions.", "The distance to the next band is the least at one k-point, among the states within 0.1 eV of the edge.", "Coordinates of k are in the reciprocal axes of the conventional cell.", "The remaining notes are on the crystal's structure and ground state.", "The gap in r²SCAN is typically 20 to 30% too narrow, by our tests."], "structure": {"cell": {"a": 5.631, "c": 14.148}, "sites": [["Ca", "3a", 0, 0, 0], ["Ca", "3a", 0, 0, 0.4991], ["Zr", "3a", 0, 0, 0.2274], ["Sn", "3a", 0, 0, 0.7259], ["O", "9b", 0.0771, 0.344, 0.799], ["O", "9b", 0.0805, 0.732, 0.3002]], "relaxed_in": "r²SCAN", "starting_structure": "a calculated one from the Alexandria database"}, "values": {"electron_mass_mₑ": 0.81, "electron_masses_by_direction_mₑ": {"in the ab plane": 0.82, "along c": 0.79}, "electron_density_of_states_mass_mₑ": 1.6, "effective_density_of_conduction_states_at_300_K_per_cm3": 5.3e+19, "conduction_bottom_at": "zone-boundary point k = (0, 0.5, 1)", "distance_to_the_next_conduction_band_eV": 1.02, "hole_mass_mₑ": 5.9, "hole_masses_by_direction_mₑ": {"in the ab plane": 5.3, "along c": 7.5}, "hole_density_of_states_mass_mₑ": 17, "effective_density_of_valence_states_at_300_K_per_cm3": 1.7e+21, "valence_top_at": "near k = (0.36, −0.31, 0.67)", "distance_to_the_next_valence_band_eV": 0.01}, "ground_state": {"method": "r²SCAN", "program": "dft", "energy_above_hull_meV_per_atom": 21, "magnetic_order": "none"}, "notes_on_the_results": {"notes": ["The remaining notes are on the crystal's structure and ground state.", "The crystal lies 21 meV per atom above another structure of this formula, one from our own calculations in space group P2_1/c."]}, "run_times": {"this_property": ["r²SCAN single point with band energies, 2 runs (10 atoms, 4×4×4 k-mesh): 6 s (bands at 1 k-point) and 15 s (bands at 74 k-points) on 4 vCPUs (AMD EPYC).", "r²SCAN single point with band energies, 4 runs (10 atoms, 4×4×4 k-mesh): from 10 s (bands at 260 k-points) to 30 s (bands at 320 k-points) on 16 vCPUs (AMD EPYC), summing to 66 s.", "BoltzTraP2, band interpolation and Boltzmann transport (10 atoms, 7 bands, 596 irreducible k-points): 7 s on 4 vCPUs (AMD EPYC).", "Together these used 19 vCPU-minutes."]}}